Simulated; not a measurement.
{"formula": "CsAuCl3", "space_group": "I4/mmm", "property": "relaxed structure and ground state", "method": {"name": "rVV10", "program": "VASP 6.6.1", "in_general": "The crystal is relaxed with density functional theory in VASP, a plane-wave PAW code, using rVV10, a nonlocal van der Waals functional, with spin. DFT starts from a learned potential's guess (PET-MAD or PET-OMat) where that lies near the starting structure, and from the starting structure too where the guess goes far. A few collinear magnetic orders are tried wherever a moment survives, and the relaxation keeps the starting symmetry unless such an order lowers it. All this is at 0 K, for perfectly ordered crystals, without zero-point energy, spin–orbit coupling or a Hubbard U. VASP gives the energies, forces and stresses, and our own optimiser moves the atoms and the cell, with the stress corrected for the finite cutoff."}, "values": {"volume_Å3_per_atom": 29.94, "density_g_per_cm3": 4.84, "formation_energy_eV_per_atom": -1.246, "band_gap_eV": 0.33, "least_direct_gap_eV": 0.37, "magnetic_order": "none"}, "structure": {"cell": {"a": 7.419, "c": 10.879}, "sites": [["Cs", "4d", 0, 0.5, 0.25], ["Au", "2a", 0, 0, 0], ["Au", "2b", 0, 0, 0.5], ["Cl", "4e", 0, 0, 0.2166], ["Cl", "8h", 0.2722, 0.2722, 0]], "relaxed_in": "rVV10", "starting_structure": "a measured one from the Crystallography Open Database", "before_relaxation": {"space_group": "I4/mmm", "cell": {"a": 7.49, "c": 10.87}, "sites": [["Cs", "4d", 0, 0.5, 0.25], ["Au", "2a", 0, 0, 0], ["Au", "2b", 0, 0, 0.5], ["Cl", "4e", 0, 0, 0.212], ["Cl", "8h", 0.272, 0.272, 0]]}}, "measured": ["Measured at an unlisted temperature: a = 7.490 Å and c = 10.870 Å (Elliott and Pauling, Journal of the American Chemical Society, 1938; COD 1010201). Cells that old were often given in kX units, and so may be 0.2% too short. The relaxed volume is 1.8% smaller. In the measured cell, the relaxed fractional coordinates put every atom within 0.05 Å of its measured place."], "notes_on_the_results": {"notes": ["Relaxed CsAuCl₃: space group I4/mmm, 10 atoms in the primitive cell, 29.94 Å³ per atom, 4.84 g/cm³", "Neighbours: Cs has 12 Cl (4 at 3.73 and 8 at 3.79 Å) [CsCl₁₂ cuboctahedron]. Au1 has 6 Cl (2 at 2.36 and 4 at 2.86 Å, the nearest two 180° apart). Au2 has 6 Cl (4 at 2.39 and 2 at 3.08 Å) [AuCl₄ square]. Cl1 has 2 Au at 2.36 and 3.08 Å (180° apart) and 4 Cs at 3.73 Å. Cl2 has 2 Au at 2.39 and 2.86 Å (180° apart) and 4 Cs at 3.79 Å.", "Formation energy: −1.246 eV per atom, from bcc Cs (space group Im-3m), fcc Au (space group Fm-3m) and Cl₂ molecules.", "Magnetism: no moments survive from a start with parallel spins.", "Band gap (rVV10): 0.33 eV, indirect, from a point near k = (0.4, 0, 0) to a point near k = (0.5, 0, 0). At their nearest, the two edges' k-points lie 0.08 Å⁻¹ apart. The least direct gap is 0.37 eV, at a point near k = (0.47, 0, 0). Here k is in the reciprocal axes of the conventional cell."]}, "run_times": {"this_calculation": ["VASP, rVV10 single point, 3 runs (10 atoms): from 58 s (16 k-points, spin-polarised, light settings) to 77 s (4×4×4 k-mesh) on 16 vCPUs (AMD EPYC), summing to 3.5 min.", "The learned potential PET-OMat, finite-difference Hessian to precondition DFT's relaxation (10 atoms): 10 s on 4 vCPUs (Intel Xeon).", "VASP, rVV10 relaxation (10 atoms, 3×3×3 k-mesh, 4 steps): 2.4 min on 16 vCPUs (AMD EPYC).", "VASP, rVV10 single point with band energies (10 atoms, 75 k-points, bands at 111 k-points): 3.9 min on 16 vCPUs (AMD EPYC).", "Together these used 2.6 vCPU-hours."]}}